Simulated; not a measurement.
{"formula": "CrF2", "space_group": "P2_1/c", "property": "relaxed structure and ground state", "method": {"name": "optB88-vdW", "program": "VASP 6.6.1", "in_general": "The crystal is relaxed with density functional theory in VASP, a plane-wave PAW code, using optB88-vdW, a nonlocal van der Waals functional, with spin. DFT starts from a learned potential's guess (PET-MAD or PET-OMat) where that lies near the starting structure, and from the starting structure too where the guess goes far. A few collinear magnetic orders are tried wherever a moment survives, and the relaxation keeps the starting symmetry unless such an order lowers it. All this is at 0 K, for perfectly ordered crystals, without zero-point energy, spin–orbit coupling or a Hubbard U. VASP gives the energies, forces and stresses, and our own optimiser moves the atoms and the cell, with the stress corrected for the finite cutoff.", "caveats": ["This functional's exchange is a GGA's, which makes a magnetic insulator's gap far too narrow, or closes it. In our test rev-vdW-DF2 gave NiCl₂ 1.0 eV, where HSE06 gave 4.2."]}, "notes": ["This functional's exchange is a GGA's, which makes a magnetic insulator's gap far too narrow, or closes it. In our test rev-vdW-DF2 gave NiCl₂ 1.0 eV, where HSE06 gave 4.2."], "values": {"volume_Å3_per_atom": 13.22, "density_g_per_cm3": 3.77, "formation_energy_eV_per_atom": -2.41, "band_gap_eV": 1.25, "least_direct_gap_eV": 1.36, "magnetic_order": "antiferromagnetic", "net_spin_moment_μB_per_formula_unit": 0.0, "largest_atomic_spin_moment_μB": 3.01}, "structure": {"cell": {"a": 3.631, "b": 4.645, "c": 5.506, "beta": 121.29}, "sites": [["Cr", "2a", 0, 0, 0], ["F", "4e", 0.2445, 0.1989, 0.7954]], "relaxed_in": "optB88-vdW", "starting_structure": "a measured one from the Crystallography Open Database", "before_relaxation": {"space_group": "P2_1/c", "cell": {"a": 3.505, "b": 4.718, "c": 5.561, "beta": 122.27}, "sites": [["Cr", "2a", 0, 0, 0], ["F", "4e", 0.253, 0.203, 0.797]]}}, "measured": ["Measured at an unlisted temperature: a = 3.505 Å, b = 4.718 Å, c = 5.561 Å and β = 122.27° (Wyckoff, Crystal Structures, volume 1, 1963; COD 9009095). The relaxed volume is 2.1% larger. In the measured cell, the relaxed fractional coordinates put every atom within 0.04 Å of its measured place."], "notes_on_the_results": {"notes": ["Relaxed CrF₂: space group P2_1/c, 6 atoms in the primitive cell, 13.22 Å³ per atom, 3.77 g/cm³", "Neighbours: Cr has 6 F (2 at 1.97, 2 at 1.99 and 2 at 2.54 Å) [CrF₆ octahedron, uneven bonds, angles 74 to 106°]. F has 3 Cr (1 at 1.97, 1 at 1.99 and 1 at 2.54 Å, the nearest two 131° apart). The shortest Cr–Cr distance is 3.60 Å.", "The strongest bonds, judged by their lengths, form layers, but the longer bonds between those, of which the shortest is Cr–F at 2.54 Å, add up to enough for the network to count as three-dimensional. They wouldn't if all were about 0.1 Å longer, so calling it three-dimensional says little about how firmly the layers hold.", "Formation energy: −2.410 eV per atom, from antiferromagnetic bcc Cr (space group Im-3m) and F₂ molecules.", "Magnetism: antiferromagnetic, with no net moment. Spins are opposed in all of the Cr–Cr pairs at 3.60 Å and in none at 3.63 Å. The spins form alternating (001) layers, 2.4 Å apart. The moments within atomic spheres, whose radii are about 0.4 of each atom's shortest bond and so grow with it, are Cr ±3.01 μB.", "This is the lowest state found from 11 collinear starts. On the structure relaxed from parallel spins, rougher runs with fewer k-points give the states these energies in meV per Cr, by the share of Cr–Cr pairs that are opposed: this order (none at 3.59 Å, all at 3.62 Å and none at 4.68 Å), −2.3; none at 3.59 Å, half at 3.62 Å and none at 4.68 Å, −1.3; none at 3.59 Å, half at 3.62 Å and all at 4.68 Å, −1.1; parallel, 0; all at 3.59 Å, all at 3.62 Å and none at 4.68 Å, +3.2. With each relaxed and with the full k-points, this state lies 4.3 meV per Cr below parallel spins. The list leaves out further states, from +1.9 up.", "Band gap (optB88-vdW): 1.25 eV, indirect, from the zone-boundary point k = (0, 0, 0.5) to a point near k = (0.14, 0.41, −0.52). The least direct gap is 1.36 eV, at a point near k = (0.11, 0.38, −0.47). Here k is in the reciprocal axes of the conventional cell."]}, "run_times": {"this_calculation": ["VASP, optB88-vdW single point, 16 runs (spin-polarised): from 27 s (6 atoms, 60 k-points, light settings) to 1.9 min (12 atoms, 56 k-points, light settings) on 16 vCPUs, summing to 19 min.", "VASP, optB88-vdW single point (24 atoms, 32 k-points, spin-polarised, light settings): 3.8 min on 32 vCPUs (AMD EPYC).", "The learned potential PET-OMat, finite-difference Hessian to precondition DFT's relaxation, 4 runs (6 atoms): 7 to 10 s each on 4 vCPUs (AMD EPYC), summing to 34 s.", "VASP, optB88-vdW relaxation, 4 runs (6 atoms, spin-polarised): from 3.6 min (60 k-points, 4 steps) to 5.1 min (270 k-points, 3 steps) on 16 vCPUs, summing to 17 min.", "VASP, optB88-vdW single point with band energies (6 atoms, 270 k-points, bands at 495 k-points, spin-polarised): 3.5 min on 16 vCPUs (AMD EPYC).", "Together these used 13 vCPU-hours."]}}